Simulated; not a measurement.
{"formula": "HfNbNi6", "space_group": "P-6m2", "property": "relaxed structure and formation energy", "method": {"name": "r²SCAN", "program": "dft", "known_error": "On alloys and other crystals with few anions or none in our tests, it missed measured formation enthalpies by 0.05 eV per atom and volumes by 1.5% on average. Its competing phases and elements may have used any of our builds. Put on one zero, their energies agreed within 0.13 meV per atom in nine of ten, but about one magnetic run in fifty ended in another state."}, "notes": ["A learned potential took the relaxation's first steps, and DFT finished it. No distortion of lower symmetry was looked for, except any that an order of spins or orbitals brings, so the crystal may be unstable against one.", "The values with spin–orbit coupling rest on a further run, with no atom moved. All the others leave it out.", "The hull is built from a list of measured and predicted phases of these elements, in the same method. Most of those were relaxed by a learned potential and then loosely by DFT, which in a few left the potential's cell as it was.", "In our tests the cohesive energies of 22 transition metals missed by 0.4 eV per atom on average, and a compound carries its elements' errors in proportion.", "The states at the Fermi level are averaged over about 0.1 eV.", "A label such as Ni1 counts that element's sites, in the structure's order.", "The formation energy is relative to hcp Hf, bcc Nb and ferromagnetic fcc Ni.", "Our list of phases has no other structure of this formula, so none was compared."], "structure": {"cell": {"a": 5.159, "c": 4.269}, "sites": [["Hf", "1a", 0, 0, 0], ["Nb", "1d", "1/3", "2/3", 0.5], ["Ni", "3j", 0.5049, 0.4951, 0], ["Ni", "3k", 0.8246, 0.1754, 0.5]], "relaxed_in": "r²SCAN", "before_relaxation": {"source": "a calculated one, made by putting other elements into a structure from the Materials Project or the Crystallography Open Database and relaxing it with the learned potential PET-OMat", "space_group": "P-6m2", "cell": {"a": 5.195, "c": 4.302}, "sites": [["Hf", "1a", 0, 0, 0], ["Nb", "1d", "1/3", "2/3", 0.5], ["Ni", "3j", 0.5047, 0.4953, 0], ["Ni", "3k", 0.8249, 0.1751, 0.5]]}}, "values": {"formation_energy_eV_per_atom": -0.374, "energy_above_hull_meV_per_atom": 17, "cohesive_energy_eV_per_atom": 5.46, "band_gap_eV": 0.0, "states_at_fermi_level_per_eV_per_atom": 0.52, "unenhanced_sommerfeld_coefficient_mJ_per_K2_per_mol_of_atoms": 1.22, "density_g_per_cm3": 10.53, "volume_Å3_per_atom": 12.3, "magnetic_order": "none", "formation_energy_with_spin_orbit_eV_per_atom": -0.377, "band_gap_with_spin_orbit_eV": 0.0, "states_at_fermi_level_with_spin_orbit_per_eV_per_atom": 0.52, "dimensions_of_bonding": 3, "is_polar": false, "nearest_neighbours_Å": {"Ni–Ni": 2.44, "Hf–Ni": 2.58, "Nb–Ni": 2.58}, "neighbours": {"Hf": "12 Ni (6 at 2.58 and 6 at 2.65 Å) [anticuboctahedron]", "Nb": "12 Ni (6 at 2.58 and 6 at 2.63 Å) [anticuboctahedron]", "Ni1": "8 Ni (2 at 2.50, 4 at 2.57 and 2 at 2.66 Å), 2 Hf at 2.58 Å and 2 Nb at 2.63 Å [anticuboctahedron]", "Ni2": "8 Ni (2 at 2.44, 4 at 2.57 and 2 at 2.71 Å), 2 Nb at 2.58 Å and 2 Hf at 2.65 Å [anticuboctahedron]"}, "shortest_distances_of_other_pairs_Å": {"Hf–Nb": 3.66}, "lowest_mixture_of_other_formulas": [{"formula": "NbNi3", "space_group": "Pmmn", "share_of_atoms": 0.5, "formation_energy_eV_per_atom": -0.281, "structure_is_from": "the Materials Project"}, {"formula": "HfNi3", "space_group": "P6_3/mmc", "share_of_atoms": 0.5, "formation_energy_eV_per_atom": -0.501}], "energy_above_that_mixture_meV_per_atom": 17}, "notes_on_the_results": {"notes": ["The relaxed crystal is itself among the listed phases, one from Alexandria.", "No lower state came from starting with parallel or opposed spins."]}, "run_times": {"relaxation_and_ground_state": ["r²SCAN single point, 9 runs: from 10 s (8 atoms, 392 k-points, spin-polarised, light settings) to 63 s (16 atoms, 196 k-points, spin-polarised, light settings) on 4 vCPUs, summing to 3.8 min.", "r²SCAN single point, 3 runs (16 atoms, spin-polarised, light settings): from 19 s (196 k-points) to 28 s (192 k-points) on 16 vCPUs, summing to 74 s.", "r²SCAN relaxation, 2 runs (8 atoms): 30 s (441 k-points, 7 steps) and 53 s (1,200 k-points, 5 steps) on 4 vCPUs (Intel Xeon).", "r²SCAN single point with band energies (8 atoms, 576 k-points, bands at 192 k-points): 41 s on 4 vCPUs (Intel Xeon Platinum 8488C).", "r²SCAN single point with density of states (8 atoms, 252 k-points, 2,016-point k-mesh for the density of states): 14 s on 4 vCPUs (AMD EPYC 9R45).", "r²SCAN+SOC single point with density of states (8 atoms, 252 k-points, 2,016-point k-mesh for the density of states): 29 s on 16 vCPUs (Intel Xeon).", "Together these used 52 vCPU-minutes."]}}